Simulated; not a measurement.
{"formula": "NaNp2Cl8", "space_group": "P-1", "property": "refractive index and optical absorption", "method": {"name": "r²SCAN+rVV10 by independent particles, moved to HSE06's gap, without excitons, local fields, phonons or spin–orbit coupling", "program": "dft"}, "notes": ["Coordinates of k are in the reciprocal axes of the conventional cell.", "The remaining notes are on the crystal's structure and ground state.", "A partly filled 5f shell has several states in r²SCAN, and a calculation can end in one that is up to 0.1 eV per atom above the lowest, with another gap and another ranking of the magnetic orders. An order of the 5f electrons can distort a crystal far more here than it really does: in our tests it strained a cubic one by 3.5%.", "The ground state's moments on neptunium are the spins alone, without the orbital moments that spin–orbit coupling brings. The real moments on neptunium, and their order, may be quite different, or they may vanish.", "r²SCAN puts the filled 5f levels of neptunium too high and the empty ones too low, so the real gap may be much wider than r²SCAN's, as it was by 1.5 to 2 eV in our tests of three dioxides.", "r²SCAN+rVV10 can choose the wrong magnetic order, or give one to a crystal that really has none."], "caution": "Some of these results are doubtful; see the notes after them.", "values": {"refractive_index_at_589_nm": null, "onset_of_direct_absorption_at_1_per_μm_eV": null}, "structure": {"cell": {"a": 6.719, "b": 6.854, "c": 7.004, "alpha": 77.52, "beta": 76.43, "gamma": 83.24}, "sites": [["Na", "1a", 0, 0, 0], ["Np", "2i", 0.308, 0.4474, 0.3138], ["Cl", "2i", 0.0694, 0.3471, 0.6991], ["Cl", "2i", 0.1234, 0.1633, 0.2557], ["Cl", "2i", 0.3739, 0.722, 0.9589], ["Cl", "2i", 0.4183, 0.7477, 0.4596]], "relaxed_in": "r²SCAN+rVV10", "starting_structure": "a calculated one from the Open Quantum Materials Database"}, "ground_state": {"method": "r²SCAN+rVV10", "program": "dft", "energy_above_hull_meV_per_atom": 44, "magnetic_order": "ferromagnetic", "kind_of_order_is_decided_in_this_method": false}, "notes_on_the_results": {"notes": ["The unshifted direct gap is under 0.15 eV. The dipoles grow as one over that gap, and a shift doesn't shrink them, so the absorption near the edge can be far too high. So none of the figures in these notes is given as a value.", "Optical spectrum by independent particles, in the DFT code with r²SCAN+rVV10, without excitons, local fields, phonons or spin–orbit coupling. Every transition is moved up by 0.30 eV, which makes the least direct gap 0.44 eV, as in HSE06. That is also its band gap, to within 0.02 eV.", "The transition across r²SCAN+rVV10's least direct gap, at the zone-boundary point k = (0.5, 0, 0), is weak: its Kane energy 2|p|²/m is 0.02 eV, as a mean over polarisations. No transition at that point up to 3.0 eV higher has a mean Kane energy of 1 eV. But absorption is strong just above that gap, from transitions at other k-points, so this one doesn't describe the edge, which is given no Kane energy.", "Averaged over polarisations, absorption reaches 1 per μm (10⁴ cm⁻¹) at 0.44 eV, which is 0.02 eV above the band gap of 0.42 eV, and 10 per μm at 0.48 eV. At 589 nm (2.10 eV) it is 0.23 per μm.", "Some polarisation reaches 1 per μm at 0.44 eV, but from 1.38 to 1.67 eV none does, and only at 2.34 eV do they all. So no spread is given. The first polarisation lies at 31° from a and the last nearly perpendicular to the ac plane, 75° apart. In between, the strongest absorption falls back to 0.00 per μm, at 1.44 eV.", "Up to 7 eV, the mean ε₂, smoothed by 0.1 eV, has peaks of 11 at 0.5 eV, 0.76 at 1.2 eV, 0.57 at 2.6 eV and 2.0 at 4.9 eV.", "With the ions held, the mean permittivity is 7.44 in the static limit, for a long-wave index of 2.73 and a birefringence of 1.897. At 589 nm the mean refractive index is 1.91 (1.77 at 49° from a, 1.93 at 44° from c and 2.03 at 30° from b), with a birefringence of 0.257. That photon's energy lies above the direct gap, so the index there is the real part of a complex one, and can change fast with the wavelength. The mean index rises by 0.1151 from 656 to 486 nm, for an Abbe number of 8.0, which doesn't count, since the crystal absorbs at or near those wavelengths.", "Sunlight (AM1.5G) offers 66.8 mA/cm² above the band gap of 0.42 eV, of which a film 500 nm thick on a mirror, with no reflection at its front, absorbs 38.3. With only the radiative loss of a perfect absorber with that gap, the film's efficiency would be 5.7%.", "The shift exceeds the gap that it corrects, so the strength of the absorption near the edge is uncertain. In a magnet one shift for all transitions is crude, and those within an ion's own shell, which colour many such crystals, are missing. With Np, spin–orbit coupling could lower the edge by anything from almost nothing to about 1.2 eV, and no value from this spectrum is corrected for that. If p, d or f levels of Np form a band edge, spin–orbit coupling mixes them, which can brighten a weak or forbidden transition, though not one that parity forbids, and can shrink the spread between polarisations. r²SCAN+rVV10 misplaces the f levels of Np, so the transitions from or to them are unreliable.", "The remaining notes are on the crystal's structure and ground state.", "The crystal's relaxation began in space group C2/m with 11 atoms in the primitive cell, and didn't keep that symmetry.", "The magnetic order is undecided, since the lowest states are too close to rank with confidence."], "on_the_method": {"known_error": "Our tests don't cover a spectrum that fails its checks."}}, "run_times": {"this_property": ["HSE06 single point with band energies, 3 runs (11 atoms, 3×3×3 k-mesh, spin-polarised): from 6.2 min (bands at 7 k-points) to 27 min (bands at 8 k-points) on 16 vCPUs, summing to 45 min.", "PBEsol+U single point, 2 runs (11 atoms, 12 k-points, spin-polarised): 12 to 86 s each on 4 vCPUs (Intel Xeon).", "PBEsol+U search for the lowest filling of the orbitals (11 atoms, 12 k-points, spin-polarised, light settings): 1.8 min on 4 vCPUs (Intel Xeon).", "r²SCAN+rVV10 single point with independent-particle optics, 2 runs (11 atoms, 150 k-points, spin-polarised): 5.0 min (1 k-point for the optics, 39 empty bands) and 18 min (79 empty bands, k·p interpolation between the k-points) on 16 vCPUs (Intel Xeon).", "Together these used 18 vCPU-hours."]}}